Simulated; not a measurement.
{"formula": "PdPtZnIn", "space_group": "F-43m", "property": "relaxed structure and formation energy", "method": {"name": "r²SCAN", "program": "our DFT code", "known_error": "On alloys and other crystals with few anions or none in our tests, it missed measured formation enthalpies by 0.05 eV per atom and volumes by 1.5% on average. Its competing phases and elements may have used any of our builds. Put on one zero, their energies agreed within 0.13 meV per atom in nine of ten, but about one magnetic run in fifty ended in another state."}, "notes": ["A learned potential took the relaxation's first steps, and DFT finished it. No distortion of lower symmetry was looked for, except any that an order of spins or orbitals brings, so the crystal may be unstable against one.", "The values with spin–orbit coupling rest on a further run, with no atom moved. All the others leave it out. In our tests on six compounds, our DFT code and VASP differed by 0.01 eV per atom on average in the coupling's effect on the formation energy.", "The hull is built from a list of measured and predicted phases of these elements, in the same method. Most of those were relaxed by a learned potential and then loosely by DFT, which in a few left the potential's cell as it was.", "In our tests the cohesive energies of 22 transition metals missed by 0.4 eV per atom on average, and a compound carries its elements' errors in proportion.", "The states at the Fermi level are averaged over about 0.1 eV.", "The formation energy is relative to fcc Pd (ferromagnetic in r²SCAN, unlike the real metal; the moments lower that metal by about 10 meV per Pd atom), fcc Pt, hcp Zn and tetragonal In.", "Our list of phases has no other structure of this formula, so none was compared."], "structure": {"cell": {"a": 6.333}, "sites": [["Pd", "4a", 0, 0, 0], ["Pt", "4b", 0.5, 0.5, 0.5], ["Zn", "4c", 0.25, 0.25, 0.25], ["In", "4d", 0.75, 0.75, 0.75]], "relaxed_in": "r²SCAN", "before_relaxation": {"source": "a calculated one from the Alexandria database", "space_group": "F-43m", "cell": {"a": 6.396}, "sites": [["Pd", "4a", 0, 0, 0], ["Pt", "4b", 0.5, 0.5, 0.5], ["Zn", "4c", 0.25, 0.25, 0.25], ["In", "4d", 0.75, 0.75, 0.75]]}}, "values": {"formation_energy_eV_per_atom": -0.554, "energy_above_hull_meV_per_atom": 62, "cohesive_energy_eV_per_atom": 3.97, "band_gap_eV": 0.0, "states_at_fermi_level_per_eV_per_atom": 0.35, "unenhanced_sommerfeld_coefficient_mJ_per_K2_per_mol_of_atoms": 0.82, "density_g_per_cm3": 12.6, "volume_Å3_per_atom": 15.87, "magnetic_order": "none", "formation_energy_with_spin_orbit_eV_per_atom": -0.533, "band_gap_with_spin_orbit_eV": 0.0, "states_at_fermi_level_with_spin_orbit_per_eV_per_atom": 0.36, "dimensions_of_bonding": 3, "is_polar": false, "nearest_neighbours_Å": {"Pd–Zn": 2.74, "Pt–In": 2.74, "Pt–Zn": 2.74}, "neighbours": {"Pd": "4 Zn at 2.74 Å, 4 In at 2.74 Å and 6 Pt at 3.17 Å", "Pt": "4 Zn at 2.74 Å, 4 In at 2.74 Å and 6 Pd at 3.17 Å", "Zn": "4 Pd at 2.74 Å, 4 Pt at 2.74 Å and 6 In at 3.17 Å", "In": "4 Pt at 2.74 Å, 4 Pd at 2.74 Å and 6 Zn at 3.17 Å"}, "lowest_mixture_of_other_formulas": [{"formula": "PdPtZn2", "space_group": "I4/mmm", "share_of_atoms": 0.5, "formation_energy_eV_per_atom": -0.626, "structure_is_from": "our own calculations"}, {"formula": "Pd13In9", "space_group": "P-3m1", "share_of_atoms": 0.211, "formation_energy_eV_per_atom": -0.588, "structure_is_by_analogy": true}, {"formula": "PtIn", "space_group": "P6_3/mmc", "share_of_atoms": 0.173, "formation_energy_eV_per_atom": -0.626, "structure_is_from": "OQMD"}, {"formula": "PtIn2", "space_group": "Fm-3m", "share_of_atoms": 0.115, "formation_energy_eV_per_atom": -0.608, "structure_is_from": "the Materials Project"}], "energy_above_that_mixture_meV_per_atom": 62}, "notes_on_the_results": {"notes": ["No lower state came from starting with parallel spins."]}, "run_times": {"relaxation_and_ground_state": ["The learned potential PET-MAD, first guess at the structure, which DFT may not use (4 atoms): 13 s on 4 vCPUs (AMD EPYC).", "Our DFT code, r²SCAN single point, 4 runs (4 atoms): from 4 s (8×8×8 k-mesh, light settings) to 15 s (8×8×8 k-mesh, spin-polarised, light settings) on 4 vCPUs, summing to 31 s.", "Our DFT code, r²SCAN relaxation, 2 runs (4 atoms, 4 steps): 8 s (9×9×9 k-mesh) and 12 s (15×15×15 k-mesh) on 4 vCPUs (AMD EPYC).", "Our DFT code, r²SCAN single point with band energies (4 atoms, 9×9×9 k-mesh, bands at 132 k-points): 21 s on 4 vCPUs (Intel Xeon).", "Our DFT code, r²SCAN single point with density of states (4 atoms, 13×13×13 k-mesh): 14 s on 4 vCPUs (Intel Xeon).", "Our DFT code, r²SCAN+SOC single point with density of states (4 atoms, 13×13×13 k-mesh): 13 s on 16 vCPUs (Intel Xeon).", "Together these used 10 vCPU-minutes."]}}